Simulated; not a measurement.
{"formula": "RbI", "space_group": "Fm-3m", "property": "the gap and the moments in a hybrid functional", "method": {"name": "a hybrid functional, starting from the crystal as relaxed in r²SCAN+rVV10", "program": "dft", "settings": {"hybrid": "r2SCAN0"}, "run_in": "r²SCAN0", "as_run": ["The DFT code calculated the crystal as relaxed in r²SCAN+rVV10, with no atom moved, in r²SCAN0, which has 25% exact exchange at every range, with the rest of exchange and correlation from r²SCAN."], "in_general": "Bands and any moments are made self-consistent in the hybrid from the ground state's magnetic order, with atoms held and without spin–orbit coupling. The less a crystal screens, the more exact exchange it needs. In our tests against 125 nonmagnetic solids' measured gaps, HSE06 was mostly nearer where PBE0 gave under 5 eV, which averaged 0.5 too wide. PBE0 was nearer above. Beyond 6.5 eV both fell short. The DFT code gives the levels and the moments, and our own scripts find the band edges among them.", "caveats": ["Spin–orbit coupling, which is left out, may narrow this gap. In our tests on 207 iodides, pooled over methods from PBE and r²SCAN to hybrids and G₀W₀, it took 0.2 eV off the gap in the median, and up to 0.5."]}, "notes": ["The DFT code calculated the crystal as relaxed in r²SCAN+rVV10, with no atom moved, in r²SCAN0, which has 25% exact exchange at every range, with the rest of exchange and correlation from r²SCAN."], "structure": {"cell": {"a": 7.303}, "sites": [["Rb", "4a", 0, 0, 0], ["I", "4b", 0.5, 0.5, 0.5]], "relaxed_in": "r²SCAN+rVV10", "starting_structure": "a measured one from the Crystallography Open Database"}, "values": {"band_gap_by_r²SCAN0_in_eV": 5.93}, "notes_on_the_results": {"notes": ["Band gap (r²SCAN0): 5.93 eV, direct, at Γ. Spin–orbit coupling, which is left out, may narrow this gap. In our tests on 207 iodides, pooled over methods from PBE and r²SCAN to hybrids and G₀W₀, it took 0.2 eV off the gap in the median, and up to 0.5. r²SCAN+rVV10's own gap is 4.43 eV, and direct."]}, "run_times": {"this_calculation": ["r²SCAN0 single point (2 atoms, 4×4×4 k-mesh): 3 s on 16 vCPUs (Intel Xeon)."]}}